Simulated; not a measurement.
{"formula": "CaGaAs", "space_group": "Cmcm", "property": "relaxed structure and formation energy", "method": {"name": "r²SCAN", "program": "dft", "known_error": "On compounds other than oxides and halides in our tests, it missed measured formation enthalpies by 0.06 eV per atom and volumes by 1.6% on average. Its competing phases and elements may have used one too. Put on one zero, their energies agreed within 0.13 meV per atom in nine of ten, but about one magnetic run in fifty ended in another state."}, "notes": ["A learned potential took the relaxation's first steps, and DFT finished it. No distortion of lower symmetry was looked for, except any that an order of spins or orbitals brings, so the crystal may be unstable against one.", "The hull is built from a list of measured and predicted phases of these elements, in the same method. Most of those were relaxed by a learned potential and then loosely by DFT, which in a few left the potential's cell as it was.", "The states at the Fermi level are averaged over about 0.1 eV.", "The formation energy is relative to fcc Ca, α-Ga and black As (not its usual form)."], "structure": {"cell": {"a": 3.891, "b": 15.917, "c": 4.558}, "sites": [["Ca", "4c", 0, 0.1677, 0.25], ["Ga", "4c", 0, 0.9642, 0.25], ["As", "4c", 0, 0.3574, 0.25]], "relaxed_in": "r²SCAN", "before_relaxation": {"source": "a guess, made by putting other elements into another crystal's structure, and relaxing or resizing it with learned potentials", "space_group": "Cmcm", "cell": {"a": 3.909, "b": 15.933, "c": 4.534}, "sites": [["Ca", "4c", 0, 0.1673, 0.25], ["Ga", "4c", 0, 0.964, 0.25], ["As", "4c", 0, 0.3577, 0.25]]}}, "values": {"formation_energy_eV_per_atom": -0.956, "energy_above_hull_meV_per_atom": 0, "cohesive_energy_eV_per_atom": 3.55, "band_gap_eV": 0.0, "states_at_fermi_level_per_eV_per_atom": 0.04, "unenhanced_sommerfeld_coefficient_mJ_per_K2_per_mol_of_atoms": 0.1, "density_g_per_cm3": 4.35, "volume_Å3_per_atom": 23.52, "magnetic_order": "none", "dimensions_of_bonding": 3, "is_polar": false, "nearest_neighbours_Å": {"Ga–Ga": 2.55, "Ga–As": 2.58, "Ca–As": 3.02}, "neighbours": {"Ca": "5 As at 3.02 Å and 3 Ga (2 at 3.10 and 1 at 3.24 Å)", "Ga": "2 Ga at 2.55 Å, 2 As at 2.58 Å and 3 Ca (2 at 3.10 and 1 at 3.24 Å)", "As": "2 Ga at 2.58 Å (98° apart) and 5 Ca at 3.02 Å"}, "shortest_distances_of_other_pairs_Å": {"Ca–Ca": 3.89}, "lowest_mixture_of_other_formulas": [{"formula": "Ca3GaAs3", "space_group": "Pnma", "share_of_atoms": 0.583, "formation_energy_eV_per_atom": -1.203, "structure_is_from": "the Materials Project"}, {"formula": "CaGa4", "space_group": "I4/mmm", "share_of_atoms": 0.208, "formation_energy_eV_per_atom": -0.422, "structure_is_from": "the Materials Project"}, {"formula": "CaGa2As2", "space_group": "R-3m", "share_of_atoms": 0.208, "formation_energy_eV_per_atom": -0.776, "structure_is_from": "the Materials Project"}], "energy_above_that_mixture_meV_per_atom": -5}, "notes_on_the_results": {"notes": ["Through its 5 As, Ca shares edges with 8 Ca, and corners with 4 Ca (Ca–As–Ca 165°). That count leaves out Ga.", "An estimate puts this formula's other structure higher. It rests on a stored DFT result in the DFT code's r²SCAN+rVV10, shifted by a fit to the scale of the DFT code's r²SCAN. Only the shift depends on a structure that a learned potential relaxed. The nearest is in space group Pnma, and is estimated to lie about 30 meV per atom higher.", "The relaxed crystal is itself among the listed phases, one built by analogy with a form of CaGaSb.", "No moments survive from a start with parallel spins.", "It has no gap, as the valence and conduction bands overlap, by at least 0.52 eV."]}, "run_times": {"relaxation_and_ground_state": ["The learned potential PET-MAD, first guess at the structure, which DFT may not use (6 atoms): 10 s on 4 vCPUs (Intel Xeon).", "r²SCAN single point, 4 runs (6 atoms): from 9 s (216 k-points, light settings) to 16 s (640 k-points) on 4 vCPUs (AMD EPYC), summing to 49 s.", "r²SCAN relaxation (6 atoms, 280 k-points, 5 steps): 18 s on 4 vCPUs (AMD EPYC).", "r²SCAN single point with band energies, 2 runs (6 atoms, 336 k-points): 9 s (bands at 302 k-points) and 13 s (bands at 864 k-points) on 16 vCPUs (AMD EPYC).", "r²SCAN single point with band energies, 2 runs (6 atoms, 336 k-points): 11 s (bands at 11 k-points) and 15 s (bands at 15 k-points) on 4 vCPUs (AMD EPYC).", "Together these used 13 vCPU-minutes."]}}